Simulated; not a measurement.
{"formula": "Ba3S4I2", "space_group": "C2/c", "property": "point defect", "of": {"defect": "I vacancy"}, "method": {"name": "DD-RSH-CAM supercell at one k-point, with the atoms held where r²SCAN+rVV10 left them after a search in PBEsol, and corrected for its size", "program": "VASP 6.6.1, with our DFT code for the band gap and the permittivities, and pydefect 0.10.1 for the correction", "known_error": "Seven anion vacancies' levels were 0.2 eV from measured ones on average."}, "notes": ["Charges from +3 to −1 were calculated, in a supercell of 54 atoms whose images lie 10.1 Å apart. There, at one mean-value k-point, away from Γ, VASP relaxed twelve defect structures with PBEsol, and then, with r²SCAN+rVV10, the best at each charge that the defect held. A relaxation stops, often at its first step in the second functional, once it is predicted to gain under 4 meV more in the first or 8 meV in the second, and that gain is counted. One that runs out of steps may have up to 50 meV left. The size correction (after Kumagai and Oba) uses a static permittivity of 8.4 to 9.7 by axis.", "VASP then ran DD-RSH-CAM on four of the defect's structures and on the perfect cell, with the atoms held. Those are the states that were stable in r²SCAN or might become so, and the hybrid hasn't tested any other charge. The valence-band top is the perfect cell's highest level, moved by r²SCAN's step from its k-point to the true top, and the gap of 4.1 eV is DD-RSH-CAM's by our DFT code. These values leave out spin–orbit coupling, which hardly changes the ground state's gap. DD-RSH-CAM's share of exact exchange falls from 100% at short range to 22% at long range, which is the inverse of the crystal's electronic permittivity, and is half way between at 0.4 Å.", "The remaining notes are on the crystal's structure and ground state.", "The gap in r²SCAN+rVV10 is typically 20 to 30% too narrow, by our tests."], "caution": "Some of these results are doubtful; see the notes after them.", "structure": {"cell": {"a": 14.568, "b": 10.126, "c": 8.216, "beta": 101.91}, "sites": [["Ba", "4e", 0, 0.1776, 0.25], ["Ba", "8f", 0.1725, 0.4114, 0.7408], ["S", "8f", 0.0335, 0.4078, 0.9959], ["S", "8f", 0.2014, 0.2901, 0.4001], ["I", "8f", 0.1328, 0.0983, 0.9239]], "relaxed_in": "r²SCAN+rVV10", "starting_structure": "a calculated one from the Open Quantum Materials Database"}, "values": {"host_band_gap_eV": 4.12, "stable_charges": [1, -1], "transition_levels": [{"charges": "+1/-1", "above_valence_band_eV": 1.91, "below_conduction_band_eV": 2.21}]}, "ground_state": {"method": "r²SCAN+rVV10", "program": "our DFT code", "energy_above_hull_meV_per_atom": 0, "magnetic_order": "none"}, "notes_on_the_results": {"notes": ["As the Fermi level rises through the gap, the defect's charge goes from +1 to −1. (+1/−1) lies 1.91 eV above the valence-band top and 2.21 eV below the conduction-band bottom. It takes more than one electron at once (negative U), and there the charge 0 lies 0.63 eV higher.", "Counting from the valence-band top, the study from r²SCAN+rVV10's energies, in HSE06's gap of 3.3 eV, has (+1/−1) at 1.15 eV. That puts (+1/−1) 2.10 eV below HSE06's conduction-band bottom.", "At a charge of +1, its 5 nearest Ba (at first 3.52 to 3.88 Å away) move about 0.1 Å outwards, and its 5 nearest S (at first 3.55 to 4.30 Å away) move about 0.15 Å inwards. At a charge of −1, one S atom nearby moves 3.5 Å, into the empty site, and then has 4 Ba at 3.11 to 3.32 Å.", "At a charge of −1 it has in effect become S on I's site beside a vacancy of S. No barrier to that change was calculated, so a plain vacancy may persist, with other levels. Only the nearest neighbours are listed, so longer bonds may be left out."]}, "run_times": {"this_property": ["Our DFT code, r²SCAN DFPT permittivity and Born charges with their ground state (18 atoms, 30 k-points, further k-points of its own for the field's response): 23 s on 16 vCPUs (AMD EPYC).", "Our DFT code, RPA@r²SCAN dielectric matrix at one q-point with its ground state (18 atoms, 1 k-point, 2,474 empty bands, 100 eV screening cutoff): 76 s on 16 vCPUs (AMD EPYC).", "Our DFT code, DD-RSH-CAM single point (18 atoms, 18 k-points): 88 s on 32 vCPUs (AMD EPYC).", "Our DFT code, DD-RSH-CAM's screened stand-in single point with band energies (18 atoms, 18 k-points, bands at 2 k-points): 2.1 min on 32 vCPUs (AMD EPYC).", "Our DFT code, r²SCAN single point (18 atoms, 18 k-points): 14 s on 4 vCPUs (AMD EPYC).", "Our DFT code, r²SCAN single point (18 atoms, 72 k-points): 11 s on 16 vCPUs (AMD EPYC).", "Our DFT code, r²SCAN single point with band energies, 3 runs (18 atoms, 18 k-points): from 10 s (bands at 17 k-points) to 17 s (bands at 68 k-points) on 16 vCPUs (AMD EPYC), summing to 41 s.", "Our DFT code, HSE06 single point with band energies (18 atoms, 18 k-points, bands at 2 k-points): 2.5 min on 32 vCPUs (AMD EPYC).", "Our DFT code, r²SCAN single point with band energies (18 atoms, 36 k-points, bands at 4 k-points): 23 s on 4 vCPUs (AMD EPYC).", "Our DFT code, r²SCAN DFPT Γ-point phonons, permittivity and Born charges with their ground state (18 atoms, 30 k-points, further k-points of its own for the field's response): 71 s on 16 vCPUs (AMD EPYC).", "pydefect, finite-size charge corrections, 24 runs: 2 to 5 s each on 4 vCPUs (AMD EPYC), summing to 75 s.", "Its runs, timed or not, include those on the perfect crystal, and the semilocal search for the defect's structures."]}}